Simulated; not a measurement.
{"formula": "Cs2UF8", "space_group": "Imm2", "property": "Bader charges", "method": {"name": "r²SCAN, with Bader's analysis of the density", "program": "our DFT code", "known_error": "In our tests on over 100 crystals, our DFT code's and VASP's mean charges of an element differed by 0.01 e in the median, and by about 0.3 e at most, in perchlorates, where our DFT code's match a calculation with all the electrons."}, "notes": ["A Bader charge is not an oxidation state: in a salt it's usually smaller, and in an alloy it also counts how the atoms share the space.", "Our own script averages the atoms' charges, and gives any maximum of the density on a bond between two like atoms of a non-metal or metalloid to those atoms.", "The values leave out spin–orbit coupling.", "The remaining notes are on the crystal's structure and ground state.", "In our tests against measurement, r²SCAN bound uranium's fluorides and chlorides too strongly, by 0.06 to 0.24 eV per atom, and most at its highest valences.", "Where empty 5f levels set the gap, that in r²SCAN can be far narrower than a hybrid functional's, and we haven't tested it against measurement.", "With spin–orbit coupling a gap in r²SCAN is usually too narrow, so it needn't be nearer the real one than the gap without."], "caution": "The crystal's structure or ground state is in some doubt; see the notes after the results.", "values": {"mean_charges_e": {"Cs": 0.95, "U": 3.37, "F": -0.66}, "mean_basin_volumes_Å3": {"Cs": 36.5, "U": 13.0, "F": 15.9}}, "structure": {"cell": {"a": 6.333, "b": 13.116, "c": 5.295}, "sites": [["Cs", "4d", 0, 0.3173, 0], ["U", "2a", 0, 0, 0.1441], ["F", "4c", 0.2655, 0, 0.3812], ["F", "4d", 0, 0.1414, 0.3572], ["F", "8e", 0.202, 0.0975, 0.9343]], "relaxed_in": "r²SCAN", "starting_structure": "a guess, made by putting other elements into another crystal's structure, and relaxing or resizing it with learned potentials"}, "ground_state": {"method": "r²SCAN", "program": "our DFT code", "energy_above_hull_meV_per_atom": 0, "magnetic_order": "none"}, "notes_on_the_results": {"notes": ["The basins leave out 3% of the cell, where the density is under 0.001 electrons per bohr³.", "The remaining notes are on the crystal's structure and ground state.", "The crystal's relaxation moved far from the starting structure."]}, "run_times": {"this_property": ["Our DFT code, r²SCAN single point with Bader charges (11 atoms, 160 k-points): 29 s on 4 vCPUs (Intel Xeon)."]}}